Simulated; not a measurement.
{"formula": "CdZn4Se5", "space_group": "I-4m2", "property": "surface energy and band edges", "of": {"face": "(1 1 10)", "termination": "CdZn4Se5, with CdZn4Se5 at 2.04 Å beneath it as cut"}, "method": {"name": "r²SCAN on a slab, with HSE06 for the band edges that are marked so", "program": "dft", "known_error": "In our tests on ten faces, ionisation energies were on average 0.4 eV off in HSE06 and 0.8 in r²SCAN, and up to 1.1 and 1.7 too low (MgO), and seven faces' affinities 0.3 and 0.4 eV off on average, and up to 0.9 and 1.2; the surface energy is untested."}, "notes": ["The cut breaks 6.8 Zn–Se (2.46 Å) and 1.7 Cd–Se (2.63 Å) bonds per nm², for the two new faces together.", "The slab is bare and stoichiometric. A learned potential (PET-OMat) chose its cut and starting positions, from which r²SCAN relaxed it, with its middle held. A reconstruction may have been missed.", "The remaining notes are on the crystal's structure and ground state.", "The gap in r²SCAN is typically 20 to 30% too narrow, by our tests."], "caution": "The crystal's structure or ground state is in some doubt; see the notes after the results.", "values": {"surface_energy_J_per_m2": 0.4, "ionisation_energy_eV": 5.86, "electron_affinity_eV": 4.27, "ionisation_energy_hse06_eV": 6.19, "electron_affinity_hse06_eV": 4.08, "gap_at_face_eV": 1.59, "tensile_surface_stress_averaged_over_directions_N_per_m": 0.3, "outer_atoms_move_out_from_slab_middle_A": {"Se": 0.15, "Zn": -0.51, "Cd": -0.4}}, "structure": {"cell": {"a": 4.057, "c": 28.986}, "sites": [["Cd", "2a", 0, 0, 0], ["Zn", "4e", 0, 0, 0.2019], ["Zn", "4e", 0, 0, 0.3944], ["Se", "2c", 0, 0.5, 0.25], ["Se", "4f", 0, 0.5, 0.0578], ["Se", "4f", 0, 0.5, 0.6537]], "relaxed_in": "r²SCAN", "starting_structure": "a calculated one from the Materials Project", "slab": {"atoms": 80, "thickness_A": 16.3, "surface_cell": {"a": 5.74, "b": 20.39, "gamma": 90.0}}}, "ground_state": {"method": "r²SCAN", "program": "dft", "energy_above_hull_meV_per_atom": 9, "magnetic_order": "none"}, "notes_on_the_results": {"notes": ["The remaining notes are on the crystal's structure and ground state.", "Learned potentials relaxed some other structures of this formula and put them higher, and DFT didn't calculate them, so one may still be lower."]}, "run_times": {"this_property": ["The learned potential PET-OMat, first guess at the structure, which DFT may not use (10 atoms): 10 s on 4 vCPUs (AMD EPYC).", "The learned potential PET-OMat, screening and relaxations of candidate slabs, 4 runs (at most 128 atoms): from 30 s (1 face) to 5.5 min (14 faces) on 16 vCPUs, summing to 7.7 min.", "r²SCAN relaxation in a fixed cell, 10 runs (cell with vacuum): from 11 s (20 atoms, 9 k-points, 4 steps) to 1.9 min (90 atoms, 4 k-points, 5 steps) on 16 vCPUs (AMD EPYC), summing to 6.5 min.", "r²SCAN single point, 15 runs: from 18 s (40 atoms, 16 k-points, cell with vacuum) to 3.9 min (50 atoms, 56 k-points, cell with vacuum) on 16 vCPUs (AMD EPYC), summing to 17 min.", "r²SCAN single point, 11 runs: from 11 s (10 atoms, 48 k-points) to 72 s (60 atoms, 3 k-points, cell with vacuum) on 4 vCPUs (AMD EPYC), summing to 5.3 min.", "r²SCAN single point with band energies, 5 runs (cell with vacuum): from 61 s (40 atoms, 16 k-points, bands at 38 k-points) to 4.2 min (90 atoms, 5 k-points, bands at 15 k-points) on 16 vCPUs (AMD EPYC), summing to 11 min.", "r²SCAN single point with band energies, 2 runs (10 atoms, bands at 1 k-point): 9 s (25 k-points) and 10 s (49 k-points) on 4 vCPUs (AMD EPYC).", "HSE06 single point with band energies (10 atoms, 49 k-points, bands at 1 k-point): 34 s on 16 vCPUs (AMD EPYC).", "HSE06 single point, 4 runs (cell with vacuum): from 3.9 min (20 atoms, 9 k-points) to 79 min (60 atoms, 3 k-points) on 16 vCPUs (AMD EPYC), summing to 94 min.", "HSE06 single point (50 atoms, 3 k-points, cell with vacuum): 54 min on 32 vCPUs (AMD EPYC).", "Together these used 66 vCPU-hours.", "These runs were for 7 cuts of its faces together."]}}